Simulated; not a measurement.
{"formula": "La6Ag2CN", "space_group": "P2_1/c", "property": "orbital make-up of the electronic states", "method": {"name": "r²SCAN, with Löwdin's projections of the states", "program": "our DFT code", "known_error": "In our tests on 61 crystals, our DFT code and VASP agreed within 0.05 eV on a centre and 1 point on a share nine times in ten, but another choice of orbitals often changes a share by 10 to 60% of itself, and typically moves a centre by 0.1 eV, or by 0.3 for an early metal's d and 0.7 for a metal's p."}, "notes": ["Our DFT code projects the states on free atoms' orbitals, made orthogonal by Löwdin's method, and our own script averages over energy, so counts and shares are approximate.", "A shell's centre is the mean energy of the middle 80% of its filled states, over all its element's atoms, and its marks are the means around their 10% and 90% points. Its count includes its share of the bonds, so a formally empty shell has one too.", "What a shell has below the lowest energy that is counted, as in the 2s bands of N, O and F, is left out, so its count can be short.", "Energies are from the Fermi level, and states are counted down to −12 eV. A shell may have gaps between its marks, so its centre is a mean and needn't be a level. Weight in a distant band can pull a mark far out, and the centre too.", "Densities of states are of both spins, and are converged to about 5%, except beside narrow peaks and in dips. Those at the Fermi level are averaged over about 0.1 eV, so beside a steep edge they take in its tail.", "The rest of the states lies in shells that aren't named, such as most elements' outer s, or in no orbital, as between the atoms. Most metals' empty p shells aren't projected on, so their neighbours' counts and shares take in part of that weight.", "The d shell of La is wide enough to take in part of the neighbours' states, so its weight in the filled states and at the Fermi level can be too high.", "The f shell of La is empty in the free atom, so its count is mixed in from other states, and its weight in the filled states and at the Fermi level depends much on the projection."], "values": {"filled_shells": {"La 5d": {"electrons_per_atom": 2.0, "centre_eV": -1.47, "lower_mark_eV": -4.2, "upper_mark_eV": -0.2}, "La 4f": {"electrons_per_atom": 0.2, "centre_eV": -1.5, "lower_mark_eV": -4.1, "upper_mark_eV": -0.2}, "Ag 4d": {"electrons_per_atom": 9.7, "centre_eV": -4.95, "lower_mark_eV": -5.0, "upper_mark_eV": -4.9}, "C 2p": {"electrons_per_atom": 3.1, "centre_eV": -1.5, "lower_mark_eV": -2.7, "upper_mark_eV": -0.8}, "N 2p": {"electrons_per_atom": 4.0, "centre_eV": -2.83, "lower_mark_eV": -3.3, "upper_mark_eV": -1.3}}, "states_at_the_fermi_level_per_eV_per_atom": 0.84, "mean_states_per_eV_per_atom_in_ranges_from_the_fermi_level": {"−1.5 to 0 eV": 0.81, "−0.3 to 0 eV": 1.02, "0 to 0.3 eV": 0.68, "0 to 1.5 eV": 0.88}, "shares_at_the_fermi_level_percent": {"La 5d": 74, "La 4f": 5, "C 2p": 2, "Ag 4d": 2, "N 2p": 1, "the rest": 17}, "states_at_the_fermi_level_per_eV_per_atom_of_its_element": {"La 5d": 1.03, "La 4f": 0.069, "Ag 4d": 0.068, "C 2p": 0.18, "N 2p": 0.075}}, "structure": {"cell": {"a": 7.14, "b": 7.34, "c": 12.448, "beta": 124.81}, "sites": [["La", "4e", 0.1584, 0.0204, 0.2496], ["La", "4e", 0.256, 0.7172, 0.0458], ["La", "4e", 0.3363, 0.2205, 0.0454], ["Ag", "4e", 0.2709, 0.0445, 0.7517], ["C", "2a", 0, 0, 0], ["N", "2d", 0.5, 0, 0.5]], "relaxed_in": "r²SCAN", "starting_structure": "a calculated one from the Alexandria database"}, "ground_state": {"method": "r²SCAN", "program": "our DFT code", "energy_above_hull_meV_per_atom": 19, "magnetic_order": "none"}, "notes_on_the_results": {"notes": ["Within 1.5 eV of the Fermi level the density of states, per eV and atom and averaged over about 0.1 eV, is highest (1.27) at the upper end of that range. Within 1.5 eV of the Fermi level it is lowest (0.60) at −0.90 eV."]}, "run_times": {"this_property": ["Our DFT code, r²SCAN single point with density of states (20 atoms, 100 k-points, 567-point k-mesh for the density of states): 1.8 min on 16 vCPUs (AMD EPYC)."]}}